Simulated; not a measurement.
{"material": "amorphous Al₅₃Ge₃₆Sr₁₁ oxide", "family": "silicate glasses and oxynitrides", "design": {"base": "Al", "second": "Sr", "second_percent": 11, "third": "Ge", "third_percent": 36, "fourth": null, "fourth_percent": 0, "nitrogen": 0}, "nominal_atomic_percent": {"Al": 20.19, "Ge": 13.71, "O": 61.9, "Sr": 4.19}, "method": "One cell of this glass, which learned potentials quenched from the melt and DFT then relaxed. One cell's values scatter about the glass's. Springs kept the hot anions from pairing. So fast a quench leaves more disorder than a real glass has, and the composition may really crystallise or unmix. VASP then calculated the cells in r²SCAN+rVV10 at one k-point, without spin. A cell counts as relaxed if no force is over 0.15 eV/Å. A learned potential proposes how the ions follow a strain or a field, and directions in which it slides are pinned. That can leave one cell's modulus a fifth too high. The moduli are Voigt's averages, an upper bound. Neighbours are counted within 1.32 times the cation's usual distance to its three nearest anions, and their means are over the cations. The mean bond length averages each kind of bond's median. The formation energy is from the elements' crystals and molecules, whose runs had their own cutoff and k-meshes, with no correction. The electrons' responses are plain r²SCAN's. The spectrum is of independent electrons on a finer mesh, with the empty bands raised by HSE06's shift. Tauc's line is fitted where α is 30,000 to 200,000 per cm, and no gap is given where it ends well below the cells' lowest transitions. The index is at 633 nm, from ε∞ in a finite field, with that spectrum's dispersion.", "check_against_measurements": {"summary": "Against measurements on dense films and bulk glasses of oxides and oxynitrides, this method's mean error, and its root-mean-square error in a change, were: density 1% low and 5% (45 cases); Young's modulus 18% low and 21% (29 cases); index 1% high and 3% (34 cases); dielectric constant κ 3% low and 37% (76 cases); Tauc gap 13% low and 23% (31 cases, and 1 with no value). Over amorphous materials of all sorts, they were 1% high and 2% for 50 bond lengths, and 1% high and 13% for 53 coordination numbers. No formation energy or thermal conductivity was compared.", "properties": {"density": {"bar": "met", "least_change_taken_as_resolved": "12%"}, "Young's modulus": {"bar": "missed, with an error in a change of 21% (23% among films), against a bar of 11% and 64% for predicting no change", "least_change_taken_as_resolved": "26%"}, "refractive index": {"bar": "missed, with an error in a change of 4.1% among films, against a bar of 3.5% and 19% for predicting no change", "least_change_taken_as_resolved": "7%"}, "dielectric constant κ": {"bar": "missed, with an error in a change of 37% (45% among films), against a bar of 15% and 90% for predicting no change", "least_change_taken_as_resolved": "45%"}, "Tauc gap": {"bar": "missed, with an error in a change of 23%, against a bar of 9% and 39% for predicting no change", "least_change_taken_as_resolved": "26%"}, "mean bond length": {"bar": "missed, with an error in a change of 2.7% among films, against a bar of 2% and 22% for predicting no change", "least_change_taken_as_resolved": "4%"}, "mean coordination number": {"bar": "missed, with an error in a change of 13% (15% among films), against a bar of 10% and 69% for predicting no change", "least_change_taken_as_resolved": "17%"}}}, "atoms_in_the_cell": {"Al": 20, "Ge": 14, "O": 62, "Sr": 4}, "density_g_per_cm3": 3.787, "youngs_modulus_gpa": 84.798, "mean_coordination": 4.921, "mean_bond_length_angstrom": 1.946, "formation_energy_ev_per_atom": -2.618, "bulk_modulus_gpa": 59.651, "shear_modulus_gpa": 33.568, "failures": [], "structure_from_the_learned_potential": {"cubic_cell_side_angstrom": 10.887, "positions_angstrom": {"Al": [[2.125, 3.864, 8.145], [7.246, 1.329, 7.13], [0.46, 3.625, 5.173], [3.734, 6.772, 3.889], [9.046, 7.458, 3.34], [4.928, 10.302, 6.488], [3.957, 1.731, 6.674], [2.697, 8.23, 0.832], [5.221, 7.173, 0.857], [3.358, 7.79, 6.642], [6.185, 4.556, 0.318], [4.66, 8.523, 9.058], [2.771, 2.655, 0.19], [0.099, 7.497, 6.021], [9.581, 1.482, 4.876], [0.845, 1.596, 7.275], [7.307, 4.322, 8.565], [7.686, 8.421, 10.059], [7.798, 3.359, 5.47], [9.134, 5.692, 10.059]], "Ge": [[0.756, 7.193, 2.872], [5.818, 8.638, 4.334], [10.591, 4.913, 7.677], [3.581, 4.538, 5.729], [2.381, 4.454, 2.743], [1.852, 0.205, 1.218], [9.721, 0.518, 2.005], [8.007, 0.426, 10.613], [5.648, 2.133, 10.331], [7.095, 9.538, 2.003], [1.309, 5.468, 10.547], [9.719, 10.208, 6.835], [4.824, 5.582, 8.664], [6.704, 5.524, 3.461]], "O": [[1.906, 6.282, 3.82], [4.004, 9.289, 7.565], [2.338, 4.027, 10.014], [3.915, 7.207, 2.064], [6.66, 3.995, 4.285], [7.554, 8.385, 3.485], [6.358, 8.58, 9.02], [1.705, 7.168, 10.589], [8.729, 9.859, 10.085], [5.657, 6.79, 4.121], [10.143, 6.876, 2.03], [7.036, 1.382, 9.495], [1.888, 4.15, 6.146], [5.057, 5.806, 10.487], [1.68, 8.112, 6.333], [0.282, 3.224, 7.907], [0.227, 0.045, 7.749], [10.537, 7.815, 4.306], [6.735, 0.095, 0.922], [9.28, 1.366, 0.499], [5.502, 0.955, 7.263], [5.768, 3.66, 9.419], [8.858, 9.883, 2.073], [6.269, 9.468, 5.772], [10.629, 5.728, 6.148], [7.803, 1.578, 5.39], [1.686, 8.521, 2.332], [3.968, 8.45, 4.764], [3.262, 3.276, 1.758], [6.38, 5.668, 7.942], [0.452, 1.842, 5.563], [1.109, 5.547, 8.545], [7.759, 4.716, 10.436], [4.241, 8.378, 10.77], [9.025, 5.059, 8.371], [3.783, 6.26, 5.775], [6.83, 8.167, 0.833], [10.527, 4.918, 10.714], [3.904, 7.048, 8.323], [7.467, 3.15, 7.242], [2.524, 2.058, 7.694], [4.027, 1.619, 10.371], [9.395, 1.777, 3.139], [9.539, 3.473, 5.135], [9.947, 8.486, 7.087], [3.789, 4.79, 3.813], [0.965, 3.726, 3.508], [9.905, 10.629, 5.156], [1.957, 9.756, 0.103], [8.375, 0.102, 7.591], [6.203, 5.617, 1.767], [6.064, 2.903, 0.987], [9.053, 7.365, 9.988], [1.393, 1.635, 0.331], [3.075, 0.332, 2.423], [3.78, 4.453, 7.76], [4.41, 3.017, 5.598], [0.441, 0.004, 2.317], [8.406, 5.83, 3.574], [3.707, 0.361, 5.594], [1.514, 5.355, 1.495], [5.649, 9.84, 2.999]], "Sr": [[9.845, 4.111, 2.109], [0.184, 8.888, 9.471], [4.889, 1.717, 3.088], [1.871, 10.139, 4.364]]}}, "structure_relaxed_by_dft": {"cubic_cell_side_angstrom": 10.832, "positions_angstrom": {"Al": [[2.101, 3.829, 8.111], [7.191, 1.298, 7.16], [0.391, 3.679, 5.163], [3.732, 6.763, 3.902], [9.005, 7.415, 3.292], [4.891, 10.243, 6.426], [3.936, 1.714, 6.68], [2.724, 8.222, 0.811], [5.227, 7.129, 0.875], [3.335, 7.761, 6.639], [6.129, 4.495, 0.353], [4.67, 8.515, 9.015], [2.769, 2.664, 0.205], [0.097, 7.401, 5.935], [9.495, 1.483, 4.855], [0.833, 1.566, 7.224], [7.247, 4.265, 8.572], [7.7, 8.367, 9.955], [7.695, 3.313, 5.471], [9.098, 5.637, 10.037]], "Ge": [[0.771, 7.08, 2.725], [5.821, 8.619, 4.292], [10.508, 4.85, 7.645], [3.575, 4.52, 5.736], [2.335, 4.501, 2.78], [1.858, 0.228, 1.198], [9.672, 0.542, 1.968], [8.045, 0.415, 10.452], [5.658, 2.039, 10.357], [7.044, 9.51, 1.925], [1.312, 5.472, 10.481], [9.656, 10.113, 6.758], [4.781, 5.556, 8.662], [6.666, 5.499, 3.472]], "O": [[1.912, 6.257, 3.813], [3.97, 9.265, 7.537], [2.345, 4.034, 9.974], [3.929, 7.199, 2.085], [6.589, 3.951, 4.262], [7.509, 8.338, 3.423], [6.365, 8.598, 8.935], [1.758, 7.159, 10.488], [8.788, 9.776, 10.005], [5.636, 6.764, 4.151], [10.04, 6.852, 1.937], [7.049, 1.411, 9.385], [1.88, 4.104, 6.125], [5.011, 5.765, 10.474], [1.649, 8.041, 6.335], [0.268, 3.176, 7.899], [0.251, 10.818, 7.653], [10.505, 7.727, 4.231], [6.7, 0.072, 0.751], [9.256, 1.398, 0.45], [5.452, 0.917, 7.268], [5.729, 3.611, 9.462], [8.792, 9.867, 2.032], [6.271, 9.454, 5.733], [10.591, 5.607, 6.069], [7.716, 1.535, 5.392], [1.677, 8.467, 2.271], [3.956, 8.444, 4.76], [3.205, 3.336, 1.763], [6.345, 5.629, 7.947], [0.406, 1.867, 5.534], [1.076, 5.525, 8.494], [7.725, 4.676, 10.45], [4.274, 8.356, 10.726], [8.952, 4.995, 8.351], [3.766, 6.248, 5.776], [6.838, 8.1, 0.784], [10.496, 4.859, 10.68], [3.893, 7.037, 8.306], [7.389, 3.117, 7.237], [2.501, 2.029, 7.685], [4.011, 1.582, 10.372], [9.304, 1.779, 3.115], [9.42, 3.445, 5.124], [9.856, 8.379, 6.984], [3.787, 4.755, 3.835], [0.883, 3.769, 3.485], [9.835, 10.566, 5.083], [1.996, 9.74, 0.064], [8.365, 0.096, 7.581], [6.166, 5.586, 1.778], [6.057, 2.849, 1.061], [9.055, 7.303, 9.864], [1.371, 1.67, 0.332], [3.059, 0.372, 2.429], [3.751, 4.429, 7.744], [4.431, 3.003, 5.629], [0.438, 0.003, 2.285], [8.372, 5.792, 3.583], [3.682, 0.383, 5.548], [1.512, 5.477, 1.518], [5.617, 9.825, 2.944]], "Sr": [[9.675, 4.048, 2.085], [0.266, 8.825, 9.339], [4.818, 1.803, 3.194], [1.837, 10.072, 4.325]]}}, "run_times": ["melt and quench on the learned potential PET-MAD-S 1.6 (with VASP's single points, to correct its pressure), 6 runs (97 to 100 atoms): 6,715 to 7,736 s each on 4 vCPUs (AMD EPYC).", "r²SCAN+rVV10 relaxation in VASP, 6 runs (97 to 100 atoms): 459 to 1,568 s each on 16 vCPUs (AMD EPYC, Intel Xeon).", "r²SCAN response to a field in VASP, 4 runs (97 to 100 atoms): 1,707 to 2,462 s each on 16 vCPUs (AMD EPYC).", "r²SCAN+rVV10 force constants in VASP, 4 runs (97 to 100 atoms): 909 to 1,695 s each on 16 vCPUs (AMD EPYC, Intel Xeon).", "r²SCAN+rVV10 elastic constants in VASP, 6 runs (97 to 100 atoms): 1,311 to 2,015 s each on 16 vCPUs (AMD EPYC, Intel Xeon).", "HSE06 levels in VASP, 4 runs (97 to 100 atoms): 178 to 300 s each on 16 vCPUs (AMD EPYC, Intel Xeon).", "r²SCAN optical spectrum in VASP, 4 runs (97 to 100 atoms): 587 to 2,259 s each on 16 vCPUs (AMD EPYC)."]}